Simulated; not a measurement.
{"material": "amorphous SiO₂/largely crystalline HfO₂ with an oxide layer of 75% Zr and 25% Sc", "family": "dipole layers between amorphous silica and largely crystalline hafnia", "design": {"dopant": "Zr", "codopant": "Sc", "share": 25}, "added_cations_1e14_per_cm2": {"Sc": 1.81, "Zr": 5.44}, "method": "Learned potentials made this structure. NEP89 quenched the two films, and PET-MAD relaxed them, and then, with every mass set to 25 u, melted the middle of the stack at 5000 K, held it at 3200 K for 4.5 ps, cooled it to 1400 K in 9 ps and then to 100 K, and relaxed it. r²SCAN at 500 eV (PAW, Γ point, dipole correction) then relaxed it for up to 12 steps, towards 0.12 eV/Å. Atoms tagged 0 stayed where the potentials put them, and those tagged 2 moved as one body. The undoped stacks' and crystalline oxides' values were calculated beforehand in the DFT code, with the same PAW files. A threshold shift is the vacuum step of a blank, which is the same stack with a layer of HfO₂, less this stack's.", "check_against_measurements": "This method missed its check: for six elements, differences between mean shifts were 0.32 V off, where 0.25 was allowed and predicting no change gives 0.44. That supports a large change's direction, and not its size. The other quantities are unchecked. Measured with Sc alone, in other stacks: −0.05 V for a whole film of its oxide, with fixed charge taken out (Adachi et al., ECS Transactions 11(4), 157, 2007). No measured shift was compared for Zr.", "limits": "There is no silicon channel, gate metal or fixed charge, and the layer was put at the interface by hand. The potentials have no explicit long-range electrostatics. PET-MAD's energies favour large dipoles more than r²SCAN's do, so it probably exaggerates differences between layers. The slab's free faces can set its gap. The melt's height is fixed by an assumed volume for each oxide, which the added thickness mostly repeats.", "note": "This is one small glass. Its step scatters from glass to glass by 0.6 to 1.2 V, depending on the layer, so only the mean of many is a prediction. A state's shares are as the DFT code divides it among the atoms, and another division would give other shares.", "zero_of_the_shifts": "The blank only adds HfO₂ to HfO₂, which should shift nothing, yet its vacuum step lies 0.26 ± 0.05 V from that of the stack with no layer, for an unknown cause. So the zero of these shifts is unsure by about that much, and those from the blank were mostly more negative than the measured ones. This layer's mean shift is negative from the blank and positive from the stack with no layer, so the calculation doesn't show which way it moves a threshold.", "threshold_shift_of_all_cells_V": {"mean": -0.095, "standard_error": 0.066, "cells": 127, "mean_from_the_stack_with_no_layer": 0.167}, "r2SCAN": {"vacuum_step_hafnia_less_silica_eV": -2.05, "slab_gap_eV": 3.917, "highest_filled_state_shares": {"Si": 0.02, "O": 0.95, "Hf": 0.0, "Zr": 0.01, "Sc": 0.01}, "lowest_empty_state_shares": {"Si": 0.0, "O": 0.39, "Hf": 0.59, "Zr": 0.02, "Sc": 0.0}, "threshold_shift_V": 0.028, "largest_force_left_eV_per_angstrom": 0.101, "dopants": {"Sc": {"effective_coordination_number": 4.35, "oxygen_bond_angstrom": 2.03, "share_of_its_oxygens_on_Si": 0.75, "share_of_its_oxygens_on_Hf": 0.12}, "Zr": {"effective_coordination_number": 4.78, "oxygen_bond_angstrom": 2.05, "share_of_its_oxygens_on_Si": 0.35, "share_of_its_oxygens_on_Hf": 0.62}}, "Si_O_Si_bridges": 40, "oxygens_on_one_Si": 16, "O_O_bonds": 0}, "structure_from_the_learned_potentials": {"cell_angstrom": [10.5, 10.5, 29.0], "elements": "Si O O Si O O Si O O O O O O O O O O O Si Si O Si O O O O Si Si O O Si O O Si Si O Si O Si Si O O O O Si Si O O O O O O O Si Si O O O Si Si Si O O Si O O O Si O O O Si O Hf Hf O Hf O O O Hf O O Hf O O O O O O Hf Hf Hf O O O O Hf O Hf Hf O O Hf Hf O O Hf O Hf Hf O Hf O Hf O Hf O O O O O Hf O O Hf O O O Hf O O O O O O O O O O O Hf O Hf O O O Zr Sc O Zr Zr O Zr O O O O O O O Zr O O Zr Sc O", "tags": "11011001011100100110111101100100010001010000011110010010001101101000101011122212211221222112121122221112122112222112111122112212112121122122111211111111111111111111111", "positions_angstrom": [[2.843, 9.611, 11.023], [3.524, 6.889, 9.588], [6.627, 9.704, 5.381], [1.065, 9.155, 16.473], [7.746, 4.137, 15.782], [6.718, 4.893, 7.575], [4.509, 2.993, 8.288], [5.903, 2.877, 9.094], [7.6, 8.615, 7.672], [0.328, 9.17, 15.053], [5.172, 6.148, 11.42], [7.206, 9.611, 10.534], [5.556, 5.339, 5.237], [1.045, 4.351, 5.898], [3.992, 9.889, 9.894], [8.348, 3.036, 8.238], [1.243, 9.675, 5.512], [7.272, 4.706, 10.206], [0.963, 5.926, 11.143], [0.204, 8.68, 6.288], [2.963, 2.828, 12.854], [7.503, 9.695, 12.153], [2.702, 0.274, 12.129], [0.805, 7.024, 9.951], [4.457, 6.346, 7.357], [6.494, 2.079, 14.763], [3.705, 6.791, 11.184], [7.862, 9.688, 6.457], [9.864, 2.401, 6.201], [0.648, 4.531, 10.437], [4.021, 10.445, 8.397], [7.293, 3.114, 5.789], [2.915, 6.08, 5.264], [0.627, 3.029, 9.845], [3.371, 5.82, 8.42], [4.822, 3.277, 6.708], [7.117, 3.914, 8.818], [9.804, 0.9, 16.043], [1.555, 5.878, 6.154], [6.737, 6.082, 10.909], [3.652, 4.265, 8.837], [3.831, 10.454, 5.277], [1.917, 5.953, 7.735], [3.85, 1.557, 8.487], [6.113, 4.17, 6.236], [1.961, 1.738, 12.201], [6.975, 7.185, 9.741], [7.601, 6.272, 12.22], [8.156, 0.634, 12.587], [1.891, 1.73, 6.13], [5.171, 9.845, 7.416], [1.758, 2.165, 10.633], [8.015, 0.734, 6.946], [0.844, 2.901, 6.634], [7.115, 3.519, 14.367], [9.223, 9.119, 5.779], [2.683, 10.059, 7.562], [0.941, 3.118, 8.248], [0.367, 8.495, 9.464], [7.747, 8.549, 9.362], [2.395, 0.167, 6.075], [10.482, 6.26, 12.358], [2.353, 5.184, 14.822], [8.362, 2.306, 6.767], [1.387, 9.469, 10.28], [4.749, 7.971, 5.358], [0.517, 7.113, 5.896], [4.431, 6.442, 5.743], [9.298, 8.579, 9.83], [0.293, 8.938, 7.895], [9.721, 2.405, 10.304], [5.069, 9.499, 5.816], [10.329, 0.264, 20.094], [6.581, 2.14, 19.59], [9.17, 0.417, 18.366], [3.737, 9.132, 21.943], [4.855, 7.384, 22.232], [6.22, 0.381, 23.704], [2.456, 3.978, 19.878], [3.736, 5.637, 21.944], [4.852, 0.383, 22.229], [2.711, 2.372, 15.446], [7.783, 3.869, 19.475], [7.518, 9.126, 23.333], [3.737, 2.135, 21.942], [7.442, 9.846, 17.803], [8.988, 5.63, 21.944], [6.264, 2.127, 21.746], [8.662, 0.377, 23.755], [1.832, 7.711, 16.659], [6.164, 5.659, 16.01], [2.27, 9.131, 23.337], [1.036, 5.602, 19.58], [3.413, 3.884, 23.756], [10.225, 5.488, 18.023], [2.393, 5.412, 17.799], [8.662, 3.875, 23.754], [4.852, 3.885, 22.23], [8.667, 7.378, 23.761], [7.515, 2.126, 23.33], [3.796, 0.374, 18.088], [7.148, 7.085, 14.863], [5.275, 1.901, 17.925], [2.267, 2.133, 23.332], [3.596, 7.258, 17.778], [0.971, 3.883, 23.706], [8.989, 9.126, 21.943], [1.072, 9.021, 19.703], [5.212, 3.771, 19.975], [10.106, 7.378, 22.235], [10.102, 3.878, 22.231], [1.018, 9.122, 21.753], [7.517, 5.627, 23.333], [10.494, 2.057, 18.24], [6.422, 9.372, 19.505], [3.419, 7.385, 23.763], [1.331, 2.25, 19.724], [10.417, 7.359, 20.154], [4.627, 4.343, 16.485], [5.112, 0.476, 20.012], [6.266, 9.124, 21.749], [6.225, 7.378, 23.706], [3.859, 3.941, 18.341], [0.076, 3.726, 16.221], [6.221, 3.881, 23.704], [2.267, 5.633, 23.336], [2.38, 7.494, 19.431], [1.014, 2.127, 21.748], [2.632, 2.248, 18.029], [8.825, 4.071, 17.594], [6.265, 5.628, 21.748], [4.881, 7.296, 16.115], [1.015, 5.627, 21.75], [10.482, 3.869, 20.153], [7.578, 9.985, 15.194], [3.413, 0.384, 23.754], [8.987, 2.126, 21.94], [8.745, 8.805, 12.886], [0.976, 7.378, 23.711], [0.971, 0.383, 23.705], [7.744, 0.498, 19.942], [6.564, 5.549, 19.588], [6.815, 7.476, 19.838], [10.103, 0.377, 22.231], [5.065, 10.265, 16.188], [2.363, 0.188, 19.53], [0.482, 1.571, 12.985], [3.638, 3.773, 14.486], [9.449, 10.374, 14.333], [2.503, 5.852, 11.719], [8.974, 6.871, 13.477], [0.91, 5.649, 16.11], [4.793, 5.898, 18.682], [1.036, 1.96, 16.386], [0.074, 9.336, 17.843], [3.403, 8.275, 11.781], [9.885, 6.367, 15.187], [7.348, 5.601, 17.682], [4.57, 8.952, 18.491], [2.154, 10.37, 16.742], [5.79, 4.51, 14.213], [6.659, 0.937, 16.367], [6.149, 9.262, 12.968], [7.896, 2.025, 17.77], [6.026, 8.768, 14.9], [9.221, 2.248, 12.136], [8.208, 3.55, 13.224]]}, "structure_after_r2SCAN": {"cell_angstrom": [10.5, 10.5, 29.0], "elements": "Si O O Si O O Si O O O O O O O O O O O Si Si O Si O O O O Si Si O O Si O O Si Si O Si O Si Si O O O O Si Si O O O O O O O Si Si O O O Si Si Si O O Si O O O Si O O O Si O Hf Hf O Hf O O O Hf O O Hf O O O O O O Hf Hf Hf O O O O Hf O Hf Hf O O Hf Hf O O Hf O Hf Hf O Hf O Hf O Hf O O O O O Hf O O Hf O O O Hf O O O O O O O O O O O Hf O Hf O O O Zr Sc O Zr Zr O Zr O O O O O O O Zr O O Zr Sc O", "tags": "11011001011100100110111101100100010001010000011110010010001101101000101011122212211221222112121122221112122112222112111122112212112121122122111211111111111111111111111", "positions_angstrom": [[2.81, 9.507, 11.009], [3.536, 6.905, 9.571], [6.627, 9.704, 5.381], [1.042, 9.206, 16.172], [7.732, 4.227, 15.514], [6.718, 4.893, 7.575], [4.509, 2.993, 8.288], [5.897, 2.894, 9.108], [7.6, 8.615, 7.672], [0.256, 9.153, 14.777], [5.158, 6.083, 11.413], [7.297, 9.735, 10.355], [5.556, 5.339, 5.237], [1.045, 4.351, 5.898], [3.944, 9.854, 9.886], [8.348, 3.036, 8.238], [1.243, 9.675, 5.512], [7.296, 4.748, 10.179], [0.924, 5.811, 11.088], [0.204, 8.68, 6.288], [3.039, 2.774, 12.674], [7.531, 9.836, 11.971], [2.645, 0.171, 12.118], [0.77, 6.835, 9.834], [4.457, 6.346, 7.357], [6.367, 2.242, 14.481], [3.689, 6.718, 11.156], [7.862, 9.688, 6.457], [9.864, 2.401, 6.201], [0.466, 4.332, 10.609], [4.021, 10.445, 8.397], [7.293, 3.114, 5.789], [2.915, 6.08, 5.264], [0.618, 2.902, 9.809], [3.371, 5.82, 8.42], [4.822, 3.277, 6.708], [7.117, 3.914, 8.818], [9.83, 0.934, 15.815], [1.555, 5.878, 6.154], [6.721, 6.108, 10.889], [3.652, 4.265, 8.837], [3.831, 10.454, 5.277], [1.917, 5.953, 7.735], [3.85, 1.557, 8.487], [6.113, 4.17, 6.236], [1.998, 1.676, 12.12], [6.845, 7.252, 9.749], [7.637, 6.362, 12.155], [8.181, 0.774, 12.418], [1.891, 1.73, 6.13], [5.171, 9.845, 7.416], [1.792, 2.062, 10.546], [8.015, 0.734, 6.946], [0.844, 2.901, 6.634], [7.082, 3.648, 14.1], [9.223, 9.119, 5.779], [2.683, 10.059, 7.562], [0.941, 3.118, 8.248], [0.343, 8.348, 9.425], [7.738, 8.525, 9.321], [2.395, 0.167, 6.075], [10.532, 6.327, 12.309], [2.39, 5.228, 14.535], [8.362, 2.306, 6.767], [1.351, 9.281, 10.304], [4.749, 7.971, 5.358], [0.517, 7.113, 5.896], [4.431, 6.442, 5.743], [9.274, 8.362, 9.798], [0.293, 8.938, 7.895], [9.758, 2.14, 10.155], [5.069, 9.499, 5.816], [10.374, 0.368, 19.786], [6.621, 2.226, 19.294], [9.195, 0.502, 18.039], [3.808, 9.224, 21.645], [4.925, 7.476, 21.934], [6.29, 0.473, 23.407], [2.491, 4.056, 19.58], [3.806, 5.73, 21.646], [4.923, 0.475, 21.932], [2.781, 2.446, 15.231], [7.812, 3.952, 19.173], [7.589, 9.218, 23.035], [3.808, 2.227, 21.644], [7.426, 9.948, 17.504], [9.058, 5.722, 21.646], [6.334, 2.219, 21.448], [8.733, 0.469, 23.457], [1.845, 7.783, 16.365], [6.183, 5.791, 15.762], [2.34, 9.223, 23.039], [1.08, 5.684, 19.283], [3.484, 3.977, 23.458], [10.274, 5.531, 17.744], [2.415, 5.488, 17.499], [8.733, 3.967, 23.456], [4.922, 3.978, 21.932], [8.738, 7.471, 23.463], [7.585, 2.218, 23.033], [3.791, 0.464, 17.72], [7.185, 7.255, 14.698], [5.272, 2.002, 17.644], [2.337, 2.225, 23.034], [3.609, 7.346, 17.479], [1.041, 3.976, 23.408], [9.059, 9.218, 21.645], [1.102, 9.109, 19.405], [5.249, 3.87, 19.682], [10.177, 7.47, 21.937], [10.173, 3.97, 21.933], [1.088, 9.214, 21.455], [7.588, 5.72, 23.035], [10.486, 2.167, 17.941], [6.412, 9.48, 19.193], [3.489, 7.478, 23.465], [1.334, 2.327, 19.417], [10.451, 7.44, 19.859], [4.655, 4.426, 16.201], [5.152, 0.567, 19.727], [6.336, 9.217, 21.451], [6.296, 7.471, 23.408], [3.881, 4.003, 18.043], [0.08, 3.789, 15.898], [6.291, 3.974, 23.406], [2.337, 5.726, 23.038], [2.405, 7.579, 19.137], [1.084, 2.219, 21.45], [2.62, 2.326, 17.739], [8.847, 4.162, 17.3], [6.335, 5.721, 21.45], [4.868, 7.398, 15.821], [1.086, 5.719, 21.452], [10.52, 3.951, 19.865], [7.553, 10.157, 14.916], [3.483, 0.477, 23.457], [9.057, 2.218, 21.642], [8.762, 8.941, 12.684], [1.046, 7.47, 23.413], [1.042, 0.475, 23.408], [7.785, 0.594, 19.633], [6.564, 5.626, 19.282], [6.662, 7.565, 19.563], [10.173, 0.47, 21.933], [5.044, 10.391, 15.905], [2.389, 0.242, 19.187], [0.517, 1.602, 12.933], [3.707, 3.838, 14.234], [9.476, 10.486, 14.078], [2.496, 5.706, 11.577], [9.021, 7.032, 13.363], [0.95, 5.699, 15.827], [4.814, 5.962, 18.337], [1.066, 2.048, 16.087], [0.081, 9.389, 17.556], [3.378, 8.183, 11.794], [9.844, 6.43, 15.072], [7.398, 5.716, 17.413], [4.557, 9.058, 18.165], [2.118, 10.444, 16.399], [5.811, 4.698, 13.946], [6.643, 1.085, 16.069], [6.155, 9.391, 12.729], [7.905, 2.117, 17.446], [6.011, 8.894, 14.653], [9.29, 2.354, 11.983], [8.192, 3.64, 12.979]]}, "run_times": ["melt and quench of 2 cells with the learned potential PET-MAD, 64 runs (167 atoms): 2,352 to 5,204 s each on 4 vCPUs (AMD EPYC, Intel Xeon).", "r²SCAN relaxation, 128 runs (167 atoms): 99 to 1,208 s each on 16 vCPUs (AMD EPYC, Intel Xeon).", "HSE06 single point, 4 runs (167 atoms): 460 to 646 s each on 16 vCPUs (AMD EPYC)."]}